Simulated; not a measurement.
{"formula": "TiNi5Ge", "space_group": "P4/mmm", "property": "electric field gradients and quadrupole couplings", "method": {"name": "r²SCAN", "program": "our DFT code", "known_error": "In our tests on 74 crystals, 83 quadrupole couplings of various elements lay typically 10% from the measured ones, and within 25% four times in five, though small ones can be far off."}, "notes": ["The gradients are for atoms at rest. Vzz is the tensor's principal value of largest size. A coupling is the size of eQVzz/h, for the isotope's tabulated quadrupole moment Q (Stone, IAEA, INDC(NDS)-0833, 2021). A site's number counts its element's sites in the structure's order."], "caution": "Some of these results are doubtful; see the notes after them.", "structure": {"cell": {"a": 3.632, "c": 6.442}, "sites": [["Ti", "1a", 0, 0, 0], ["Ni", "1c", 0.5, 0.5, 0], ["Ni", "4i", 0, 0.5, 0.2703], ["Ge", "1d", 0.5, 0.5, 0.5]], "relaxed_in": "r²SCAN", "starting_structure": "a calculated one from the Alexandria database"}, "values": {"sites": {"Ti": {"Vzz_1e21_V_per_m2": 0.25, "asymmetry": 0.0, "Vzz_axis": "along c", "isotope": "49Ti", "quadrupole_coupling_size_MHz": 1.48, "highest_NQR_line_MHz": 0.318}, "Ni1": {"Vzz_1e21_V_per_m2": -2.67, "asymmetry": 0.0, "isotope": "61Ni", "quadrupole_coupling_size_MHz": 10.4, "highest_NQR_line_MHz": 5.22}, "Ni2": {"Vzz_1e21_V_per_m2": -1.99, "asymmetry": 0.56, "isotope": "61Ni", "quadrupole_coupling_size_MHz": 7.8, "highest_NQR_line_MHz": 4.1}, "Ge": {"Vzz_1e21_V_per_m2": 1.81, "asymmetry": 0.0, "isotope": "73Ge", "quadrupole_coupling_size_MHz": 8.57, "highest_NQR_line_MHz": 1.43}}}, "ground_state": {"method": "r²SCAN", "program": "our DFT code", "energy_above_hull_meV_per_atom": 64, "magnetic_order": "none"}, "notes_on_the_results": {"notes": ["The gradient at Ni1 and Ni2 is less sure than the known error says. In our repeats of gradients over 0.3 × 10²¹ V/m² that passed our other checks, our DFT code's and VASP's sizes differed by over a quarter at 17 of 48 sites of Ni and 12 of 44 of Ir, against 4% of all others.", "At Ni1, Ni2 and Ge, a coarser mesh of k-points may change the gradient by up to a quarter, or by 0.04 × 10²¹ V/m² where it is small."]}, "run_times": {"this_property": ["Our DFT code, r²SCAN single point with electric field gradients (7 atoms, 4,608 k-points): 16 s on 16 vCPUs (AMD EPYC).", "Our DFT code, r²SCAN single point with electric field gradients (7 atoms, 2,250 k-points): 36 s on 4 vCPUs (AMD EPYC).", "Together these used 6.7 vCPU-minutes."]}}